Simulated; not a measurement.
{"material": "Fm-3m Co₂MnGa(110) on Cmcm ScGe(010)", "family": "joints between two conductors", "design": {"substrate": "ScGe", "film": "Co2MnGa", "fit": 1}, "method": "One abrupt interface between two stoichiometric slabs in vacuum, at 0 K, with the film strained to the substrate. Indices are on the axes of each space group's standard setting. Each crystal was relaxed beforehand in r²SCAN+rVV10 in VASP. The learned potential PET-MAD ranked its faces and endings, and with D3 chose the arrangement, and but for magnetic metals and some other magnets set the film's thinning and inner displacements and each slab's far face, which DFT holds as they are. r²SCAN+rVV10 in our DFT code (PAW, 480 eV, dipole correction) relaxed up to 6 Å on each side of the interface, and the same atoms of each slab alone, for up to three pairs of endings. The values are those of the pair with the highest work of separation less the cost of its two cuts, which is the potential's less what the bare slabs gain in DFT.", "check_against_measurements": {"summary": "The works were compared with published values for 30 pairs. The 6 pairs of solid elements, whose values rest on estimated surface energies, were 0.27 J/m² off (root mean square), but the 24 of a metal on a carbide, nitride or boride, mostly measured as liquid drops and then raised by 28% (the median by which the solid metals' calculated surface energies exceed their liquids' measured surface tensions), were 1.3 J/m² too high on average, and their differences hardly beat predicting none (1.15 against 1.26 J/m²). The work functions of 41 faces, nearly all of elements, were 0.31 eV off, and 0.11 eV too low on average. Works between other compounds, and the distance, are unchecked. About a fifth of the library was added after this comparison: most of its magnets, ordered alloys and semimetals, every crystal of over 24 atoms, and those with Pr, Nd or a noble gas.", "properties": {"work of separation": {"bar": "missed, with an error in a change of 1.18 J/m², against a bar of 0.45 and 1.44 for predicting no change", "least_change_taken_as_resolved": "1.45 J/m²"}, "contact potential": {"bar": "missed, with an error in a change of 0.41 eV, against a bar of 0.30 and 0.82 for predicting no change", "least_change_taken_as_resolved": "0.45 eV"}}}, "warnings": ["r²SCAN often makes a magnetic metal's moments too large, as it may Co₂MnGa's.", "Nothing tests how far the two crystals would react in time, or whether this interface could be grown. Other faces, endings or oxygen contents can give very different values."], "substrate": {"formula": "ScGe", "space_group": "Cmcm", "lattice_lengths_A": [4.009, 10.064, 3.758], "face": "(010)", "cells_in_the_ending": 1, "outer_planes_before_relaxing": "Sc, Ge at 0.5 Å, Ge at 2.3 Å, Sc at 2.7 Å", "on_the_relaxed_bare_face": "each element's outermost atom lies at a depth of 0.0 Å for Sc and 0.2 Å for Ge", "bare_work_function_eV": 2.85}, "film": {"formula": "Co2MnGa", "space_group": "Fm-3m", "lattice_lengths_A": [5.66, 5.66, 5.66], "face": "(110)", "cells_in_the_ending": 1, "outer_planes_before_relaxing": "Co₂MnGa, Co₂MnGa at 2.0 Å", "on_the_relaxed_bare_face": "each element's outermost atom lies at a depth of 0.0 Å for Co, 0.1 Å for Ga and 0.1 Å for Mn", "note": "The lattice lengths are the unstrained crystal's, and the bare levels the strained film's.", "bare_work_function_eV": 4.79}, "fit": "2 cells of Co₂MnGa(110) on 3 of ScGe(010), with [1-10] along [100], in 45.2 Å² and 84 atoms; the film is strained by +0.2% and −0.4% in the plane and +0.1% along its normal", "values": {"work_of_separation_J_per_m2": 2.54, "shortest_distance_across_A": 2.39, "contact_potential_eV": 1.94}, "standard_errors": {}, "definitions": {"work_of_separation_J_per_m2": "The energy to part the interface into two relaxed slabs, with the film still strained.", "shortest_distance_across_A": "The shortest distance between an atom of the substrate and one of the film.", "contact_potential_eV": "The film's work function less the substrate's, on the bare faces that join."}, "search": ["the learned potential PET-MAD, with D3's dispersion, relaxed 32 placings, and has a work of separation of 2.91 J/m² for this one", "ScGe ends, before relaxing and in one cell of its face, in Sc, Ge at 0.5 Å, Ge at 2.3 Å, Sc at 2.7 Å", "Co₂MnGa ends, before relaxing and in one cell of its face, in Co₂MnGa, Co₂MnGa at 2.0 Å", "the potential has no spin, and was given Ni in place of Co and Cr in place of Mn", "in the search, magnetic Co₂MnGa kept its bulk's structure throughout"], "other_endings": [], "bonding": "shortest distance across 2.39 Å (Co–Sc, the film's atom first); contacts within 1.17 times their covalent radii and 0.7 Å of both atoms' shortest: Co–Sc 11.1 per nm² at 2.39–2.84 Å, Mn–Ge 4.4 per nm² at 2.65–2.67 Å, Ga–Ge 4.4 per nm² at 2.77–2.82 Å, Co–Ge 4.4 per nm² at 2.85 Å, Mn–Sc 4.4 per nm² at 3.02 Å, Ga–Sc 4.4 per nm² at 3.02 Å", "magnetism": ["bulk Co₂MnGa is ferromagnetic, with 0.8 µB on Co and 3.0 µB on Mn and 4.4 µB for each formula unit, which came lowest from 10 collinear starts in VASP's r²SCAN before it was relaxed, by 36 meV for each magnetic atom; longer and non-collinear orders weren't tried, and the real crystal's may differ", "in our DFT code's spheres, which differ from VASP's, its magnetic atoms nearest the interface have 1.0 to 1.6 µB on Co and 3.2 µB on Mn, against 1.6 µB on Co and 3.4 µB on Mn at the bare face; inside the slab they have 0.8 to 0.9 µB on Co and 2.9 µB on Mn", "with spins started as in the bulk, the joined cell has 59.9 µB, and its parts 62.0"], "moments_of_the_structures_atoms_bohr_magnetons": [-0.0, -0.0, 0.0, -0.0, -0.01, 0.0, 0.0, -0.01, 0.05, 0.02, -0.0, -0.06, -0.0, -0.0, -0.0, -0.0, 0.0, 0.0, -0.0, -0.01, -0.0, 0.0, 0.0, -0.1, -0.0, -0.0, 0.0, -0.0, 0.0, -0.0, -0.0, 0.01, -0.01, -0.01, -0.01, -0.11, 1.5, 1.5, 3.45, -0.1, 1.05, 1.04, 2.97, -0.08, 0.82, 0.82, 2.89, -0.07, 0.92, 0.97, 2.95, -0.08, 1.03, 1.01, 2.93, -0.07, 1.19, 0.96, 3.21, -0.06, 1.5, 1.5, 3.45, -0.1, 1.04, 1.05, 2.98, -0.08, 0.86, 0.85, 2.92, -0.07, 0.92, 0.88, 2.96, -0.07, 1.14, 1.11, 3.04, -0.07, 1.07, 1.55, 3.23, -0.05], "structure": {"cell_A": [[0.0, 4.009, 0.0], [-11.275, 0.0, 0.0], [0.0, 0.0, 38.4]], "symbols": "Sc Ge Ge Sc Sc Ge Ge Sc Sc Ge Ge Sc Sc Ge Ge Sc Sc Ge Ge Sc Sc Ge Ge Sc Sc Ge Ge Sc Sc Ge Ge Sc Sc Ge Ge Sc Co Co Mn Ga Co Co Mn Ga Co Co Mn Ga Co Co Mn Ga Co Co Mn Ga Co Co Mn Ga Co Co Mn Ga Co Co Mn Ga Co Co Mn Ga Co Co Mn Ga Co Co Mn Ga Co Co Mn Ga", "substrate_atoms": 36, "positions_from_the_learned_potential_A": [[-4.71, 0.0, 6.74], [-6.59, 2.01, 6.97], [-4.71, 2.0, 8.87], [-6.58, 0.0, 9.34], [-4.7, 2.0, 11.61], [-6.58, 0.0, 12.08], [-4.7, 4.01, 13.89], [-6.58, 2.0, 14.36], [-4.72, 0.0, 16.73], [-6.58, 2.0, 17.12], [-4.62, 2.0, 19.27], [-6.57, 4.0, 19.37], [-0.95, 0.0, 6.74], [-2.83, 2.01, 6.97], [-0.95, 2.0, 8.87], [-2.83, 0.0, 9.34], [-0.94, 2.0, 11.61], [-2.82, 0.0, 12.08], [-0.94, 4.01, 13.89], [-2.82, 2.0, 14.36], [-0.95, 0.0, 16.61], [-2.86, 2.01, 17.09], [-0.93, 2.0, 18.77], [-2.77, 4.01, 19.35], [-8.47, 0.0, 6.74], [-10.35, 2.01, 6.97], [-8.46, 2.0, 8.87], [-10.34, 0.0, 9.34], [-8.46, 2.0, 11.61], [-10.34, 0.0, 12.08], [-8.46, 4.01, 13.89], [-10.34, 2.0, 14.36], [-8.43, 0.0, 16.65], [-10.31, 2.01, 17.06], [-8.49, 2.0, 18.93], [-10.36, 4.01, 19.33], [-10.33, 2.0, 31.66], [-1.87, 2.0, 31.66], [-0.46, 4.0, 31.66], [-3.28, 4.0, 31.66], [-1.87, 4.0, 29.66], [-10.33, 4.0, 29.66], [-3.28, 2.0, 29.66], [-0.46, 2.0, 29.66], [-10.33, 2.0, 27.66], [-1.87, 2.0, 27.66], [-0.46, 4.0, 27.66], [-3.28, 4.0, 27.66], [-1.87, 4.0, 25.65], [-10.33, 4.0, 25.65], [-3.28, 2.0, 25.65], [-0.46, 2.0, 25.65], [-10.33, 2.0, 23.65], [-1.87, 2.0, 23.65], [-0.46, 4.0, 23.65], [-3.28, 4.0, 23.65], [-1.87, 4.0, 21.65], [-10.33, 4.0, 21.65], [-3.28, 2.0, 21.65], [-0.46, 2.0, 21.65], [-4.69, 2.0, 31.66], [-7.51, 2.0, 31.66], [-6.1, 4.0, 31.66], [-8.92, 4.0, 31.66], [-7.51, 4.0, 29.66], [-4.69, 4.0, 29.66], [-8.92, 2.0, 29.66], [-6.1, 2.0, 29.66], [-4.69, 2.0, 27.66], [-7.51, 2.0, 27.66], [-6.1, 4.0, 27.66], [-8.92, 4.0, 27.66], [-7.51, 4.0, 25.65], [-4.69, 4.0, 25.65], [-8.92, 2.0, 25.65], [-6.1, 2.0, 25.65], [-4.69, 2.0, 23.65], [-7.51, 2.0, 23.65], [-6.1, 4.0, 23.65], [-8.92, 4.0, 23.65], [-7.51, 4.0, 21.65], [-4.69, 4.0, 21.65], [-8.92, 2.0, 21.65], [-6.1, 2.0, 21.65]], "relaxed_positions_A": [[-4.71, 0.0, 6.74], [-6.59, 2.01, 6.97], [-4.71, 2.0, 8.87], [-6.58, 0.0, 9.34], [-4.7, 2.0, 11.61], [-6.58, 0.0, 12.08], [-4.7, 4.01, 13.89], [-6.58, 2.0, 14.36], [-4.69, -0.0, 16.71], [-6.55, 2.0, 17.15], [-4.64, 2.0, 19.38], [-6.63, 4.01, 19.42], [-0.95, 0.0, 6.74], [-2.83, 2.01, 6.97], [-0.95, 2.0, 8.87], [-2.83, 0.0, 9.34], [-0.94, 2.0, 11.61], [-2.82, 0.0, 12.08], [-0.94, 4.01, 13.89], [-2.82, 2.0, 14.36], [-0.94, -0.0, 16.61], [-2.84, 2.0, 17.11], [-0.88, 2.0, 18.74], [-2.69, 4.01, 19.42], [-8.47, 0.0, 6.74], [-10.35, 2.01, 6.97], [-8.46, 2.0, 8.87], [-10.34, 0.0, 9.34], [-8.46, 2.0, 11.61], [-10.34, 0.0, 12.08], [-8.46, 4.01, 13.89], [-10.34, 2.0, 14.36], [-8.42, -0.0, 16.64], [-10.3, 2.0, 17.06], [-8.5, 2.0, 18.89], [-10.36, 4.01, 19.45], [-10.38, 2.0, 31.67], [-1.92, 2.0, 31.67], [-0.51, 4.01, 31.67], [-3.33, 4.01, 31.67], [-1.92, 4.01, 29.67], [-10.38, 4.01, 29.67], [-3.33, 2.0, 29.67], [-0.51, 2.0, 29.67], [-10.38, 2.0, 27.67], [-1.92, 2.0, 27.67], [-0.51, 4.01, 27.67], [-3.33, 4.01, 27.67], [-1.95, 4.01, 25.69], [-10.37, 4.01, 25.71], [-3.34, 2.0, 25.64], [-0.52, 2.0, 25.67], [-10.37, 2.0, 23.64], [-1.91, 2.0, 23.64], [-0.52, 4.01, 23.81], [-3.35, 4.01, 23.61], [-1.74, 4.01, 21.75], [-10.45, 4.01, 21.84], [-3.21, 2.0, 21.61], [-0.47, 2.0, 21.53], [-4.74, 2.0, 31.67], [-7.56, 2.0, 31.67], [-6.15, 4.01, 31.67], [-8.97, 4.01, 31.67], [-7.56, 4.01, 29.67], [-4.74, 4.01, 29.67], [-8.97, 2.0, 29.67], [-6.15, 2.0, 29.67], [-4.74, 2.0, 27.67], [-7.56, 2.0, 27.67], [-6.15, 4.01, 27.67], [-8.97, 4.01, 27.67], [-7.53, 4.01, 25.66], [-4.74, 4.01, 25.63], [-8.96, 2.0, 25.67], [-6.14, 2.0, 25.62], [-4.73, 2.0, 23.57], [-7.59, 2.0, 23.61], [-6.14, 4.01, 23.58], [-8.97, 4.01, 23.76], [-7.68, 4.01, 21.69], [-4.72, 4.01, 21.4], [-9.05, 2.0, 21.5], [-6.24, 2.0, 21.64]], "largest_force_eV_per_A": 0.054}, "run_times": ["structure search with the learned potential PET-MAD and D3 (84 atoms): 79 s on 16 vCPUs (AMD EPYC).", "r²SCAN+rVV10 relaxation of a slab in our DFT code, 3 runs (36 to 84 atoms): 56 to 837 s each on 16 vCPUs (AMD EPYC, Intel Xeon).", "r²SCAN+rVV10 single point of a slab in our DFT code (84 atoms): 308 s on 60 vCPUs (Intel Xeon).", "r²SCAN+rVV10 single point of a slab in our DFT code, 2 runs (36 to 48 atoms): 31 to 91 s each on 16 vCPUs (AMD EPYC)."]}